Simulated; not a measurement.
{"formula": "NbSi2", "space_group": "P6_222", "property": "dilute substitutional solute", "of": {"solute": "Ir"}, "method": {"name": "r²SCAN supercell, relaxed in a fixed cell and corrected for its strain", "program": "dft", "known_error": "In pure non-magnetic metals, plain r²SCAN missed 22 measured heats of solution by 0.13 eV on average and up to 0.5, 32 changes of volume by 0.6 Å³ and up to 3.8, with transition metals' the worst, and 18 bindings with a vacancy by 0.07 eV and up to 0.2, and all three heats at saturation were 0.3 to 0.7 eV too high; no compound was checked."}, "notes": ["One atom of Ir took the place of one of Nb or Si in a supercell of 72 atoms that repeats every 9.6 Å, and the atoms were relaxed in the fixed cell. Each of two unlike sites was calculated."], "values": {"replaces": "Nb", "heat_of_solution_from_its_element_eV": -0.33, "chemical_potential_of_the_replaced_atom_for_that_heat_from_its_element_eV": -1.61, "heat_of_solution_at_saturation_eV": 1.45, "change_of_volume_Å3_per_solute_atom": -5.3, "strongest_binding_with_a_neighbouring_vacancy_eV": 0.9, "that_vacancy_is_of": "Si"}, "structure": {"cell": {"a": 4.796, "c": 6.579}, "sites": [["Nb", "3c", 0.5, 0, 0], ["Si", "6i", 0.1584, 0.3168, 0]], "relaxed_in": "r²SCAN", "starting_structure": "a measured one from the Crystallography Open Database"}, "ground_state": {"method": "r²SCAN", "program": "dft", "energy_above_hull_meV_per_atom": 0, "magnetic_order": "none"}, "notes_on_the_results": {"notes": ["Its heat of solution on Nb is −0.33 eV, counted from fcc Ir (space group Fm-3m), so dissolving it gives off heat. That is for the growth of the host that favours the solute most, with a chemical potential, counted from the element at 0 K, of −1.61 eV for Nb, in equilibrium with elemental Si. The heat would be 1.10 eV on Si, in the growth that favours each. So those differences needn't be site preferences. The Ir prefers the site of Nb to that of Si by 1.73 eV where the host is grown poorest in Nb, and the site of Nb to that of Si by 0.82 eV where it is poorest in Si. At saturation the heat on Nb is 1.45 eV, with chemical potentials, counted from the elements at 0 K, of −1.78 eV for Ir and −1.61 eV for Nb, in equilibrium with elemental Si and solid Ir₃Si₅ from the Materials Project. The higher the heat at saturation, the less dissolves.", "With the Ir on Nb, relaxing moves the nearest atoms: 10 Si by 0.02 Å outwards on average. The Ir stays on the site, and as nearest neighbours has 10 Si at 2.60 to 2.91 Å. By the cell's stress and the host's bulk modulus, each atom of Ir would shrink the crystal by 5.3 Å³, or 37% of a mean atom's volume. For the fixed cell's strain, 0.01 eV has been taken off its energy there. The Ir has next to no moment.", "On Si the Ir would change the volume by +4.4 Å³, and has 5 Si at 2.52 to 2.74 Å and 5 Nb at 2.68 to 2.85 Å.", "Its binding energy with a vacancy of Si at 2.61 Å is 0.90 eV, so they attract. There the Ir, which is on Nb, moves 0.12 Å away from the empty site. With other neighbours it is 0.69 eV for Si at 2.73 Å, 0.65 eV for Si at 2.84 Å and 0.42 eV for Nb at 3.25 Å. Each is counted from the solute and the vacancy in cells of their own, with every cell corrected for its strain. A lone vacancy takes 2.45 eV on Nb and 2.46 eV on Si, in the growth for which the heat of solution is given.", "No site between the atoms was calculated. Each cell was relaxed again after the Ir, or a lone vacancy's neighbour, had been pushed 0.3 Å off its place, so that no symmetry could hold it. That gained no more than 0.02 eV. A lower form may still have been missed. Zero-point motion and the entropy of vibrations are left out."]}, "run_times": {"this_property": ["Choice of a supercell: 3 s on 16 vCPUs (AMD EPYC).", "r²SCAN single point, 3 runs (9 atoms, 1,440 k-points): 15 to 34 s each on 4 vCPUs, summing to 69 s.", "r²SCAN single point, 20 runs: from 39 s (71 atoms, 18 k-points, spin-polarised) to 4.9 min (71 atoms, 180 k-points) on 16 vCPUs (AMD EPYC), summing to 31 min.", "r²SCAN relaxation in a fixed cell, 24 runs (18 k-points): from 23 s (71 atoms, 5 steps) to 62 s (71 atoms, 7 steps) on 16 vCPUs (AMD EPYC), summing to 17 min.", "Together these used 13 vCPU-hours.", "Its runs, timed or not, include those on the perfect crystal, but not any shared ones behind its elements' energies and its competing phases."]}}